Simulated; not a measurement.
{"material": "Fm-3m Ir(111) on P6₃/mmc Zr₃Al₃C₅(0001)", "family": "joints between two conductors", "design": {"substrate": "Zr3Al3C5", "film": "Ir", "fit": 1}, "method": "One abrupt interface between two stoichiometric slabs in vacuum, at 0 K, with the film strained to the substrate. Indices are on the axes of each space group's standard setting. Each crystal was relaxed beforehand in r²SCAN+rVV10 in VASP. The learned potential PET-MAD ranked its faces and endings, and with D3 chose the arrangement, and but for magnetic metals and some other magnets set the film's thinning and inner displacements and each slab's far face, which DFT holds as they are. r²SCAN+rVV10 in our DFT code (PAW, 480 eV, dipole correction) relaxed up to 6 Å on each side of the interface, and the same atoms of each slab alone, for up to three pairs of endings. The values are those of the pair with the highest work of separation less the cost of its two cuts, which is the potential's less what the bare slabs gain in DFT.", "check_against_measurements": {"summary": "The works were compared with published values for 30 pairs. The 6 pairs of solid elements, whose values rest on estimated surface energies, were 0.27 J/m² off (root mean square), but the 24 of a metal on a carbide, nitride or boride, mostly measured as liquid drops and then raised by 28% (the median by which the solid metals' calculated surface energies exceed their liquids' measured surface tensions), were 1.3 J/m² too high on average, and their differences hardly beat predicting none (1.15 against 1.26 J/m²). The work functions of 41 faces, nearly all of elements, were 0.31 eV off, and 0.11 eV too low on average. Works between other compounds, and the distance, are unchecked. About a fifth of the library was added after this comparison: most of its magnets, ordered alloys and semimetals, every crystal of over 24 atoms, and those with Pr, Nd or a noble gas.", "properties": {"work of separation": {"bar": "missed, with an error in a change of 1.18 J/m², against a bar of 0.45 and 1.44 for predicting no change", "least_change_taken_as_resolved": "1.45 J/m²"}, "contact potential": {"bar": "missed, with an error in a change of 0.41 eV, against a bar of 0.30 and 0.82 for predicting no change", "least_change_taken_as_resolved": "0.45 eV"}}}, "warnings": ["Nothing tests how far the two crystals would react in time, or whether this interface could be grown. Other faces, endings or oxygen contents can give very different values."], "caution": "Some of these results are doubtful; see the notes after them.", "substrate": {"formula": "Zr3Al3C5", "space_group": "P6_3/mmc", "lattice_lengths_A": [3.344, 3.344, 27.586], "face": "(0001)", "cells_in_the_ending": 1, "outer_planes_before_relaxing": "Al, C at 0.7 Å, Zr at 2.3 Å", "on_the_relaxed_bare_face": "each element's outermost atom lies at a depth of 0.0 Å for Al, 0.5 Å for C and 2.2 Å for Zr", "bare_work_function_eV": 2.79}, "film": {"formula": "Ir", "space_group": "Fm-3m", "lattice_lengths_A": [3.833, 3.833, 3.833], "face": "(111)", "cells_in_the_ending": 1, "outer_planes_before_relaxing": "Ir, Ir at 2.2 Å", "note": "The lattice lengths are the unstrained crystal's, and the bare levels the strained film's.", "bare_work_function_eV": 5.56}, "fit": "13 cells of Ir(111) on 9 of Zr₃Al₃C₅(0001), with [4-1-3] along [11-20], in 87.2 Å² and 177 atoms; the film is strained by +2.7% and +2.7% in the plane and −1.1% along its normal", "values": {"work_of_separation_J_per_m2": 4.16, "shortest_distance_across_A": 2.42, "contact_potential_eV": 2.77}, "standard_errors": {}, "definitions": {"work_of_separation_J_per_m2": "The energy to part the interface into two relaxed slabs, with the film still strained.", "shortest_distance_across_A": "The shortest distance between an atom of the substrate and one of the film.", "contact_potential_eV": "The film's work function less the substrate's, on the bare faces that join."}, "search": ["the learned potential PET-MAD, with D3's dispersion, relaxed 32 placings of 2 pairs of endings, and has a work of separation of 4.03 J/m² for this one", "Zr₃Al₃C₅ ends, before relaxing and in one cell of its face, in Al, C at 0.7 Å, Zr at 2.3 Å"], "other_endings": ["in the same DFT with Zr₃Al₃C₅ ending in AlC, Al at 2.0 Å, C at 2.7 Å, which ranks 1.57 J/m² behind: contact potential +1.10 eV and work of separation 2.61 J/m², with a bare work function of 4.47 eV for Zr₃Al₃C₅ and Ir–C nearest across (its joined cell's furthest atom, of C, moved 0.90 Å)"], "bonding": "shortest distance across 2.42 Å (Ir–Al, the film's atom first); contacts within 1.17 times their covalent radii and 0.7 Å of both atoms' shortest: Ir–Al 24.1 per nm² at 2.42–3.06 Å", "structure": {"cell_A": [[10.033, 0.0, 0.0], [-5.016, 8.689, 0.0], [0.0, 0.0, 38.4]], "symbols": "Al C Al C Zr C Zr C Zr C Al Al C Al C Zr C Zr C Zr C Al Al C Al C Zr C Zr C Zr C Al Al C Al C Zr C Zr C Zr C Al Al C Al C Zr C Zr C Zr C Al Al C Al C Zr C Zr C Zr C Al Al C Al C Zr C Zr C Zr C Al Al C Al C Zr C Zr C Zr C Al Al C Al C Zr C Zr C Zr C Al Ir Ir Ir Ir Ir Ir Ir Ir Ir Ir Ir Ir Ir Ir Ir Ir Ir Ir Ir Ir Ir Ir Ir Ir Ir Ir Ir Ir Ir Ir Ir Ir Ir Ir Ir Ir Ir Ir Ir Ir Ir Ir Ir Ir Ir Ir Ir Ir Ir Ir Ir Ir Ir Ir Ir Ir Ir Ir Ir Ir Ir Ir Ir Ir Ir Ir Ir Ir Ir Ir Ir Ir Ir Ir Ir Ir Ir Ir", "substrate_atoms": 99, "positions_from_the_learned_potential_A": [[5.01, 8.69, 6.61], [1.67, 0.96, 6.81], [1.67, 0.97, 8.77], [0.0, 0.0, 9.66], [-0.0, 1.93, 11.08], [1.67, 0.97, 12.33], [10.03, 0.0, 13.74], [-0.0, 1.94, 15.1], [1.67, 0.96, 16.43], [0.0, 0.0, 17.81], [0.0, 1.9, 18.76], [8.36, 2.89, 6.61], [-0.0, 3.86, 6.81], [0.0, 3.86, 8.77], [-1.67, 2.9, 9.66], [-1.67, 4.83, 11.08], [-0.0, 3.86, 12.33], [-1.67, 2.9, 13.75], [-1.66, 4.83, 15.11], [0.01, 3.84, 16.44], [8.37, 2.87, 17.83], [-1.68, 4.75, 18.73], [6.69, 5.79, 6.61], [-1.68, 6.76, 6.81], [-1.67, 6.76, 8.77], [-3.34, 5.79, 9.66], [-3.34, 7.72, 11.08], [-1.67, 6.76, 12.33], [-3.34, 5.79, 13.74], [-3.34, 7.72, 15.1], [-1.7, 6.76, 16.43], [-3.33, 5.78, 17.83], [-3.37, 7.73, 18.76], [-1.68, 8.69, 6.61], [5.01, 0.96, 6.81], [5.02, 0.97, 8.77], [3.35, 0.0, 9.66], [3.34, 1.93, 11.08], [5.02, 0.97, 12.33], [-1.67, 8.69, 13.74], [3.34, 1.93, 15.09], [5.01, 0.97, 16.42], [3.32, 0.01, 17.83], [3.31, 1.96, 18.68], [1.67, 2.89, 6.61], [3.34, 3.86, 6.81], [3.35, 3.86, 8.77], [1.67, 2.9, 9.66], [1.67, 4.83, 11.08], [3.34, 3.86, 12.33], [1.67, 2.9, 13.74], [1.66, 4.84, 15.11], [3.35, 3.86, 16.41], [1.67, 2.92, 17.83], [1.74, 4.86, 18.73], [-0.0, 5.79, 6.61], [1.67, 6.76, 6.81], [1.67, 6.76, 8.77], [0.0, 5.79, 9.66], [-0.0, 7.72, 11.08], [1.67, 6.76, 12.33], [0.0, 5.79, 13.76], [-0.0, 7.71, 15.11], [1.69, 6.78, 16.44], [-0.0, 5.79, 18.05], [-0.07, 7.77, 18.73], [1.67, 8.69, 6.61], [8.36, 0.96, 6.81], [8.36, 0.97, 8.77], [6.69, 0.0, 9.66], [6.69, 1.93, 11.08], [8.36, 0.97, 12.33], [1.67, 8.69, 13.74], [6.69, 1.93, 15.09], [8.37, 0.97, 16.43], [1.65, 8.68, 17.83], [6.69, 1.89, 18.68], [5.01, 2.89, 6.61], [6.69, 3.86, 6.81], [6.69, 3.86, 8.77], [5.02, 2.9, 9.66], [5.02, 4.83, 11.08], [6.69, 3.86, 12.33], [5.02, 2.9, 13.74], [5.02, 4.83, 15.09], [6.68, 3.85, 16.41], [5.02, 2.9, 17.77], [5.06, 4.84, 18.67], [3.34, 5.79, 6.61], [5.01, 6.76, 6.81], [5.02, 6.76, 8.77], [3.35, 5.79, 9.66], [3.34, 7.72, 11.08], [5.02, 6.76, 12.33], [3.34, 5.79, 13.75], [3.34, 7.72, 15.1], [5.01, 6.76, 16.43], [3.36, 5.81, 17.83], [3.37, 7.75, 18.76], [0.77, 2.69, 31.79], [2.31, 2.24, 29.67], [1.92, 3.8, 27.49], [0.77, 2.69, 25.27], [2.33, 2.2, 23.15], [1.96, 3.77, 20.96], [8.1, 2.02, 31.79], [-0.39, 1.57, 29.67], [-0.78, 3.13, 27.49], [8.13, 2.04, 25.27], [-0.37, 1.58, 23.11], [-0.8, 3.13, 20.9], [-0.0, 0.01, 31.79], [-3.48, 8.26, 29.67], [1.15, 1.13, 27.49], [-0.0, 0.01, 25.26], [-3.48, 8.23, 23.11], [1.19, 1.12, 20.93], [5.4, 1.35, 31.79], [6.94, 0.9, 29.67], [6.55, 2.46, 27.49], [5.41, 1.33, 25.3], [6.97, 0.93, 23.15], [6.53, 2.46, 21.03], [2.31, 8.03, 31.79], [3.85, 7.59, 29.67], [8.48, 0.46, 27.49], [2.3, 8.03, 25.27], [3.83, 7.6, 23.11], [8.47, 0.49, 20.93], [4.24, 6.03, 31.79], [5.78, 5.58, 29.67], [5.4, 7.14, 27.49], [4.21, 6.04, 25.28], [5.74, 5.59, 23.15], [5.38, 7.11, 20.94], [2.7, 0.68, 31.79], [4.24, 0.24, 29.67], [3.85, 1.79, 27.49], [2.7, 0.64, 25.27], [4.28, 0.21, 23.13], [3.87, 1.82, 21.04], [-0.39, 7.37, 31.79], [1.15, 6.92, 29.67], [0.77, 8.48, 27.49], [-0.38, 7.34, 25.26], [1.15, 6.9, 23.04], [0.77, 8.52, 20.96], [1.54, 5.36, 31.79], [3.08, 4.92, 29.67], [2.69, 6.47, 27.49], [1.51, 5.37, 25.27], [3.04, 4.89, 23.14], [2.71, 6.45, 20.9], [3.47, 3.36, 31.79], [5.01, 2.91, 29.67], [4.62, 4.47, 27.49], [3.45, 3.35, 25.3], [5.01, 2.91, 23.2], [4.64, 4.44, 21.04], [-3.09, 6.7, 31.79], [-1.55, 6.25, 29.67], [-1.94, 7.81, 27.49], [-3.08, 6.69, 25.27], [-1.52, 6.25, 23.04], [-1.92, 7.82, 20.9], [-1.16, 4.69, 31.79], [0.38, 4.25, 29.67], [-0.01, 5.8, 27.49], [-1.14, 4.71, 25.26], [0.37, 4.26, 23.04], [-0.0, 5.8, 20.52], [6.17, 4.02, 31.79], [7.71, 3.58, 29.67], [-2.71, 5.14, 27.49], [6.18, 4.04, 25.3], [7.72, 3.62, 23.13], [-2.75, 5.12, 20.96]], "relaxed_positions_A": [[5.01, 8.69, 6.61], [1.67, 0.96, 6.81], [1.67, 0.97, 8.77], [0.0, 0.0, 9.66], [0.0, 1.93, 11.08], [1.67, 0.97, 12.33], [10.03, 0.0, 13.74], [-0.0, 1.94, 15.09], [1.67, 0.95, 16.44], [-0.0, 0.0, 17.79], [0.02, 1.9, 18.78], [8.36, 2.89, 6.61], [-0.0, 3.86, 6.81], [0.0, 3.86, 8.77], [-1.67, 2.9, 9.66], [-1.67, 4.83, 11.08], [0.0, 3.86, 12.33], [-1.67, 2.9, 13.74], [-1.67, 4.83, 15.1], [0.02, 3.84, 16.44], [8.37, 2.88, 17.82], [-1.66, 4.76, 18.76], [6.69, 5.79, 6.61], [-1.68, 6.76, 6.81], [-1.67, 6.76, 8.77], [-3.34, 5.79, 9.66], [-3.34, 7.72, 11.08], [-1.67, 6.76, 12.33], [-3.35, 5.79, 13.74], [-3.34, 7.72, 15.09], [-1.7, 6.75, 16.44], [-3.33, 5.78, 17.82], [-3.39, 7.72, 18.78], [-1.68, 8.69, 6.61], [5.01, 0.96, 6.81], [5.02, 0.97, 8.77], [3.35, 0.0, 9.66], [3.34, 1.93, 11.08], [5.02, 0.97, 12.33], [-1.68, 8.69, 13.74], [3.34, 1.93, 15.08], [5.01, 0.97, 16.42], [3.32, 0.0, 17.82], [3.31, 1.96, 18.7], [1.67, 2.89, 6.61], [3.34, 3.86, 6.81], [3.35, 3.86, 8.77], [1.67, 2.9, 9.66], [1.67, 4.83, 11.08], [3.34, 3.86, 12.33], [1.67, 2.9, 13.74], [1.66, 4.83, 15.1], [3.35, 3.86, 16.42], [1.67, 2.92, 17.81], [1.72, 4.88, 18.76], [-0.0, 5.79, 6.61], [1.67, 6.76, 6.81], [1.67, 6.76, 8.77], [0.0, 5.79, 9.66], [0.0, 7.72, 11.08], [1.67, 6.76, 12.33], [-0.0, 5.79, 13.76], [-0.0, 7.72, 15.1], [1.68, 6.78, 16.44], [-0.01, 5.8, 17.98], [-0.07, 7.75, 18.76], [1.67, 8.69, 6.61], [8.36, 0.96, 6.81], [8.36, 0.97, 8.77], [6.69, 0.0, 9.66], [6.69, 1.93, 11.08], [8.36, 0.97, 12.33], [1.67, 8.69, 13.74], [6.69, 1.93, 15.08], [8.37, 0.97, 16.43], [1.65, 8.69, 17.82], [6.68, 1.89, 18.7], [5.01, 2.89, 6.61], [6.69, 3.86, 6.81], [6.69, 3.86, 8.77], [5.02, 2.9, 9.66], [5.02, 4.83, 11.08], [6.69, 3.86, 12.33], [5.01, 2.9, 13.74], [5.02, 4.83, 15.08], [6.69, 3.86, 16.42], [5.01, 2.9, 17.77], [5.05, 4.84, 18.7], [3.34, 5.79, 6.61], [5.01, 6.76, 6.81], [5.02, 6.76, 8.77], [3.35, 5.79, 9.66], [3.34, 7.72, 11.08], [5.02, 6.76, 12.33], [3.34, 5.8, 13.74], [3.34, 7.72, 15.09], [5.0, 6.77, 16.43], [3.35, 5.81, 17.82], [3.36, 7.76, 18.79], [0.77, 2.68, 31.81], [2.31, 2.24, 29.68], [1.92, 3.8, 27.51], [0.77, 2.7, 25.31], [2.31, 2.22, 23.16], [1.96, 3.78, 20.98], [8.1, 2.01, 31.81], [-0.39, 1.57, 29.68], [-0.78, 3.13, 27.51], [8.11, 2.03, 25.32], [-0.39, 1.57, 23.13], [-0.8, 3.12, 20.94], [-0.0, 0.01, 31.81], [-3.48, 8.25, 29.68], [1.15, 1.12, 27.51], [-0.01, 0.02, 25.3], [-3.48, 8.24, 23.13], [1.17, 1.12, 20.97], [5.4, 1.35, 31.81], [6.94, 0.9, 29.68], [6.56, 2.46, 27.51], [5.4, 1.34, 25.33], [6.95, 0.9, 23.17], [6.55, 2.45, 21.05], [2.31, 8.03, 31.81], [3.86, 7.58, 29.68], [8.48, 0.45, 27.51], [2.3, 8.03, 25.31], [3.84, 7.59, 23.14], [8.47, 0.46, 20.97], [4.24, 6.02, 31.81], [5.78, 5.58, 29.68], [5.4, 7.14, 27.51], [4.22, 6.03, 25.32], [5.77, 5.59, 23.16], [5.39, 7.12, 20.97], [2.7, 0.68, 31.81], [4.24, 0.23, 29.68], [3.85, 1.79, 27.51], [2.7, 0.67, 25.32], [4.25, 0.22, 23.14], [3.86, 1.8, 21.05], [-0.39, 7.36, 31.81], [1.15, 6.92, 29.68], [0.77, 8.47, 27.51], [-0.39, 7.35, 25.31], [1.15, 6.91, 23.09], [0.77, 8.5, 20.98], [1.54, 5.36, 31.81], [3.08, 4.91, 29.68], [2.7, 6.47, 27.51], [1.52, 5.37, 25.31], [3.06, 4.91, 23.15], [2.71, 6.45, 20.94], [3.47, 3.35, 31.81], [5.01, 2.91, 29.68], [4.63, 4.46, 27.51], [3.45, 3.36, 25.33], [5.01, 2.9, 23.19], [4.64, 4.46, 21.05], [-3.09, 6.69, 31.81], [-1.55, 6.25, 29.68], [-1.93, 7.81, 27.51], [-3.08, 6.69, 25.31], [-1.54, 6.25, 23.09], [-1.93, 7.83, 20.94], [-1.16, 4.69, 31.81], [0.38, 4.24, 29.68], [-0.0, 5.8, 27.51], [-1.15, 4.71, 25.31], [0.37, 4.25, 23.09], [-0.0, 5.8, 20.76], [6.17, 4.02, 31.81], [7.71, 3.57, 29.68], [-2.71, 5.13, 27.51], [6.18, 4.04, 25.33], [7.72, 3.59, 23.15], [-2.73, 5.11, 20.98]], "largest_force_eV_per_A": 0.049}, "notes_on_the_results": {"warnings": ["Zr₃Al₃C₅ has few states at its Fermi level, which its faces, strain or doping can therefore move, and it's calculated without spin–orbit coupling."]}, "run_times": ["structure search with the learned potential PET-MAD and D3 (177 atoms): 254 s on 16 vCPUs (Intel Xeon).", "r²SCAN+rVV10 relaxation of a slab in our DFT code, 5 runs (78 to 177 atoms): 81 to 1,934 s each on 16 vCPUs (Intel Xeon).", "r²SCAN+rVV10 single point of a slab in our DFT code, 2 runs (177 atoms): 313 to 383 s each on 60 vCPUs (Intel Xeon).", "r²SCAN+rVV10 single point of a slab in our DFT code, 3 runs (78 to 99 atoms): 72 to 100 s each on 16 vCPUs (Intel Xeon)."]}